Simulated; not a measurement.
{"formula": "ZrO2", "space_group": "P2_1/c", "property": "thermal expansion", "method": {"name": "the quasi-harmonic approximation to first order (Grüneisen's relation), by finite displacements in r²SCAN", "program": "The DFT code for the forces and stresses, with our own scripts for the phonons and their sums", "known_error": "In our test of r²SCAN on 31 insulators without moments, mostly simple and all bonded in three dimensions, the mean coefficient near 300 K was typically 9% from the measured one, and nine in ten were within 20%, while the seven whose axes were compared, all uniaxial, were typically 1 × 10⁻⁶/K off along an axis and 4 at worst, which a crystal that expands more may exceed."}, "notes": ["The phonons are frozen waves at 2 special wavevectors, in supercells of up to 48 atoms, with the crystal pulled and pushed by up to 0.8%.", "The modes and the stiffness are kept as at 0 K, so above 300 K a real crystal's coefficient usually rises further than these do.", "The full quasi-harmonic approximation, which lets the crystal soften as it swells and here, as a simplification, takes each frequency as a straight line in the strain, tends to overshoot in insulators.", "The listed modes are at the volume of 0 K, and their Grüneisen parameters are for pressure from all sides. A single mode's is less sure than a group's, above all at a low frequency.", "Left out are defects, melting and other changes of phase, and any anharmonicity beyond the modes' shift with strain.", "A mean coefficient is over the directions, and at one temperature unless a range is named. The bulk moduli are Reuss's bound. Those at 0 and 300 K are the static lattice's at those temperatures' volumes, so they have only the softening that comes from swelling. The modes are grouped by frequency, and their Grüneisen parameters are weighted by heat capacity. Those, the thermal pressures and any compliances are at the volume of 0 K with zero-point motion, and the mean coefficient is the thermal pressure over three times the modulus there.", "Wavevectors q are in the reciprocal axes of the conventional cell.", "The remaining notes are on the crystal's structure and ground state.", "The gap in r²SCAN is typically 20 to 30% too narrow, by our tests."], "structure": {"cell": {"a": 5.154, "b": 5.225, "c": 5.332, "beta": 99.41}, "sites": [["Zr", "4e", 0.2239, 0.0422, 0.2903], ["O", "4e", 0.0503, 0.7427, 0.5222], ["O", "4e", 0.4313, 0.1674, 0.6551]], "relaxed_in": "r²SCAN", "starting_structure": "a measured one from the Crystallography Open Database"}, "values": {"mean_linear_expansion_at_300_K_1e-6_per_K": 6.1, "expansion_by_axis_at_300_K_1e-6_per_K": {"a": 5.7, "b": 1.9, "c": 9.7}, "principal_expansions_at_300_K_1e-6_per_K": [1.9, 4.9, 11.4], "mean_linear_expansion_by_temperature_1e-6_per_K": {"100 K": 2.0, "200 K": 4.7, "300 K": 6.1, "400 K": 6.8, "500 K": 7.1, "700 K": 7.5, "1000 K": 7.7, "1300 K": 7.8}, "mean_linear_expansion_from_300_to_1000_K_1e-6_per_K": 7.3, "fully_quasi_harmonic_expansion_at_300_K_1e-6_per_K": 6.1, "mean_gruneisen_parameter_at_300_K": 1.26, "mean_frequency_by_third_of_the_modes_cm-1": {"lowest": 183, "middle": 352, "highest": 580}, "gruneisen_parameter_by_third_of_the_modes": {"lowest": 1.1, "middle": 1.6, "highest": 1.1}, "part_of_mean_expansion_by_third_of_the_modes_1e-6_per_K": {"lowest": 2.2, "middle": 2.7, "highest": 1.2}, "thermal_pressure_at_300_K_MPa_per_K": 3.3, "zero_point_swelling_percent_of_volume": 0.64, "volume_at_300_K_Å3_per_atom": 11.91, "density_at_300_K_g_per_cm3": 5.72, "static_bulk_modulus_GPa": 180, "bulk_modulus_at_0_K_GPa": null, "bulk_modulus_at_300_K_GPa": null, "heat_capacity_at_constant_pressure_at_300_K_J_per_K_mol_atoms": 19.0, "specific_heat_at_300_K_J_per_g_K": 0.463, "calculated_wavevectors": [{"at": "q = (0, 1/4, 1/4)", "percent_of_zone": 50.0, "modes_as_cm-1_and_gruneisen_parameter": [[88, -0.6], [92, 1.8], [146, 0.6], [158, 2.2], [162, 2.5], [171, 1.75], [181, 1.52], [192, 1.09], [223, 0.86], [244, 1.23], [249, 0.81], [267, 0.65], [282, 2.1], [296, 1.02], [301, 1.49], [305, 2.04], [332, 1.51], [340, 2.81], [345, 1.96], [363, 1.0], [382, 1.57], [393, 1.35], [414, 1.86], [441, 1.04], [459, 0.84], [472, 0.52], [493, 0.79], [512, 1.33], [532, 1.16], [550, 0.95], [567, 1.47], [578, 1.49], [673, 1.06], [695, 1.08], [724, 1.06], [740, 0.89]]}, {"at": "q = (1/2, 1/4, −1/4)", "percent_of_zone": 50.0, "modes_as_cm-1_and_gruneisen_parameter": [[122, -0.3], [127, 0.4], [139, 1.2], [151, 1.6], [156, 1.5], [166, 1.0], [184, 0.74], [202, 1.98], [219, 0.58], [240, 0.24], [248, 0.47], [269, 2.46], [281, 1.21], [297, 1.74], [302, 1.17], [312, 2.09], [334, 2.41], [347, 1.56], [356, 1.36], [372, 1.78], [393, 0.96], [404, 1.92], [407, 1.26], [446, 1.06], [456, 1.19], [472, 0.27], [506, 0.8], [514, 1.16], [525, 1.4], [533, 1.45], [540, 1.27], [571, 1.12], [647, 0.81], [669, 1.16], [740, 1.11], [757, 1.13]]}]}, "measured": ["The measured bulk modulus is 187 GPa (quoted by Delarmelina et al., Physical Chemistry Chemical Physics, 2020).", "The measured heat capacity is 18.73 J/(K·mol of atoms), at 298.15 K (quoted by the CRC Handbook of Chemistry and Physics, 2000).", "The measured linear thermal expansion is 7.07 × 10⁻⁶/K, at room temperature (quoted by Schick et al., arXiv:1701.03966, 2017).", "Measured: bulk modulus 210 GPa (ZrO2 type, 7-coordinated).", "Measured: bulk modulus 159 GPa (powder, 298 K, synchrotron X-ray diffraction under hydrostatic pressure).", "Measured: density 5.68 g/cm³ (α, monoclinic, 293 K).", "Measured: density 5.7 g/cm³ (monoclinic).", "Measured: density 5.65 g/cm³ (monoclinic).", "Measured: heat capacity 13.43 cal/(mol K) (monoclinic, 298 K).", "Measured: heat capacity 56.1 J/(mol K) (baddeleyite, 298 K).", "Measured: linear thermal expansion coefficient 7.56 10⁻⁶/K (monoclinic).", "Measured: linear thermal expansion coefficient 7.7 10⁻⁶/K (monoclinic, ceramic, mean up to the stated temperature).", "Measured: linear thermal expansion coefficient 7.72 10⁻⁶/K (monoclinic, 298 to 1323 K).", "Measured: linear thermal expansion coefficient 8.2 10⁻⁶/K (baddeleyite, mean linear coefficient, alpha_1000).", "Measured: linear thermal expansion coefficient 7.07 10⁻⁶/K (295 K, compiled room-temperature measurements).", "Measured: linear thermal expansion coefficient 7.7 10⁻⁶/K (monoclinic, ceramic, mean up to the upper temperature).", "Measured: linear thermal expansion coefficient 7.59 10⁻⁶/K (monoclinic, 298 to 1273 K).", "Measured: linear thermal expansion coefficient 8 10⁻⁶/K (monoclinic, 298 to 1353 K).", "Measured: volume 11.73 Å³/atom (298 K, diffraction).", "Measured: volume 11.72 Å³/atom (diffraction)."], "ground_state": {"method": "r²SCAN", "program": "dft", "energy_above_hull_meV_per_atom": 0, "magnetic_order": "none"}, "notes_on_the_results": {"notes": ["As a check, a set that samples the zone more coarsely (4 special wavevectors, in supercells of up to 24 atoms) gives a mean coefficient of 5.9 × 10⁻⁶/K and a mean Grüneisen parameter of 1.23. In one direction the two sets' coefficients differ by up to 1.0 × 10⁻⁶/K. Both sets were chosen from the lattice alone, since none of the learned potentials could guide the choice.", "In the coarser set of wavevectors, the Grüneisen parameters of the groups of modes differ by up to 0.12, and their mean frequencies by up to 3%.", "Modes with a negative Grüneisen parameter cancel 1% of what the rest adds to the mean coefficient. In the coarser set that share is 2%.", "In so low a symmetry the expansion's principal directions needn't be the cell's axes. That of the lowest coefficient lies at 90° to a, 0° to b and 90° to c, and that of the highest at 69° to a, 90° to b and 31° to c. At the rate that holds at 300 K, β changes by −0.29° for each 1000 K.", "The bulk modulus rises with the volume, where a crystal's usually falls. So only the static one is counted as a result, and the coefficients, which are divided by that at 0 K, are less sure.", "In DFT the crystal has no imaginary mode at the wavevectors that were calculated for these numbers, at the volume that it has at rest. But in the learned potentials PET-OMAD, PET-MAD and PET-OMat, which relax the structure in place of DFT, the crystal has imaginary modes of 48i, 46i and 54i cm⁻¹ at rest or under a slight strain. None of the distortions that DFT tried, frozen in with nothing relaxed, lowers its energy noticeably. If it has a very soft mode after all, so few wavevectors miss what that adds.", "A separate calculation of its harmonic spectrum, by frozen waves, found no imaginary mode at its own wavevectors."]}, "run_times": {"this_property": ["The learned potential PET-OMAD, relaxation, and quasi-harmonic phonons in supercells (12-atom unit cell): 2.1 min on 4 vCPUs (AMD EPYC).", "The learned potential PET-MAD, relaxation, and quasi-harmonic phonons in supercells (12-atom unit cell): 3.0 min on 4 vCPUs (AMD EPYC).", "The learned potential PET-OMat, relaxation, and quasi-harmonic phonons in supercells (12-atom unit cell): 2.1 min on 4 vCPUs (AMD EPYC).", "The learned potential PET-MAD, search for soft phonons and shears in small supercells, with nothing relaxed (12-atom unit cell, 8 irreducible q-points): 25 s on 4 vCPUs (AMD EPYC).", "The learned potential PET-OMat, search for soft phonons and shears in small supercells, with nothing relaxed (12-atom unit cell, 8 irreducible q-points): 20 s on 4 vCPUs (AMD EPYC).", "r²SCAN single point, 339 runs: from 7 s (12 atoms, 150 k-points) to 29 s (24 atoms, 40 k-points) on 4 vCPUs (AMD EPYC), summing to 2.0 h.", "r²SCAN single point, 293 runs: from 7 s (24 atoms, 144 k-points) to 20 s (48 atoms, 18 k-points) on 16 vCPUs (AMD EPYC), summing to 79 min.", "Together these used 29 vCPU-hours."]}}